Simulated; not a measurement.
{"formula": "Ti8VSn2", "space_group": "Immm", "property": "electric field gradients and quadrupole couplings", "method": {"name": "r²SCAN", "program": "dft", "known_error": "In our tests on 74 crystals, none a known magnet or with a U, 83 quadrupole couplings lay typically 10% from the measured ones, but small ones can be far off, and in four salts with nearly degenerate d orbitals Fe's Mössbauer splittings were mostly 1.6 to 3 times too large."}, "notes": ["The gradients are for atoms at rest. Vzz is the tensor's principal value of largest size. A coupling is the size of eQVzz/h, for the isotope's tabulated quadrupole moment Q (Stone, IAEA, INDC(NDS)-0833, 2021). A site's number counts its element's sites in the structure's order.", "Spin–orbit coupling is left out, which can move the gradients at and beside Sn. In our tests it moved some heavy elements' by next to nothing, and Bi's in Bi₂Se₃ by over half.", "The remaining notes are on the crystal's structure and ground state.", "r²SCAN can give a metal moments that are too large, or that the real one lacks, and can choose the wrong order."], "caution": "Some of these results are doubtful; see the notes after them.", "structure": {"cell": {"a": 4.739, "b": 6.289, "c": 13.142}, "sites": [["Ti", "4g", 0, 0.2637, 0], ["Ti", "4i", 0, 0, 0.1674], ["Ti", "8l", 0, 0.2229, 0.3719], ["V", "2b", 0, 0.5, 0.5], ["Sn", "4j", 0.5, 0, 0.308]], "relaxed_in": "r²SCAN", "starting_structure": "a calculated one from the Alexandria database"}, "values": {"sites": {"Ti1": {"Vzz_1e21_V_per_m2": -2.61, "asymmetry": 0.99, "isotope": "49Ti", "quadrupole_coupling_size_MHz": 15.6, "highest_NQR_line_MHz": 2.98}, "Ti2": {"Vzz_1e21_V_per_m2": 2.59, "asymmetry": 0.41, "isotope": "49Ti", "quadrupole_coupling_size_MHz": 15.5, "highest_NQR_line_MHz": 3.25}, "Ti3": {"Vzz_1e21_V_per_m2": 4.01, "asymmetry": 0.16, "isotope": "49Ti", "quadrupole_coupling_size_MHz": 24.0, "highest_NQR_line_MHz": 5.12}, "V": {"Vzz_1e21_V_per_m2": -5.9, "asymmetry": 0.93, "Vzz_axis": "along a", "isotope": "51V", "quadrupole_coupling_size_MHz": 7.41, "highest_NQR_line_MHz": 1.44}, "Sn": {"Vzz_1e21_V_per_m2": 5.04, "asymmetry": 0.77}}}, "ground_state": {"method": "r²SCAN", "program": "dft", "energy_above_hull_meV_per_atom": 68, "magnetic_order": "antiferromagnetic"}, "notes_on_the_results": {"notes": ["By Löwdin's projections, V's d orbitals hold 4.05 electrons, and dxy + dx²−y² − (dxz + dyz)/2 − dz² is +0.10, with z along the axis of Vzz. These counts move charge from anions to cations, so they compare only between sites with like neighbours, and to about 0.03 electron. A positive imbalance makes Vzz more positive, but uneven p orbitals, which aren't counted, often outweigh it.", "At Ti1, Ti2, Ti3 and Sn, a coarser mesh of k-points may change the gradient by up to a quarter, or by 0.04 × 10²¹ V/m² where it is small.", "The gradients are those of the magnetic state, whose order, uneven filling of the orbitals or slight distortion can give a site a gradient or an asymmetry that the structure's symmetry forbids. Where it makes a site's atoms differ, the largest is given. Vzz runs from +3.89 to +4.01 at Ti3. An NQR line leaves out the hyperfine field of that order, which would split it.", "Where the asymmetry is near 1, Vzz's sign and axis say little.", "The remaining notes are on the crystal's structure and ground state.", "In its magnetic order, a distortion shifts atoms by up to 0.01 Å, which is averaged out in the structure that is given."]}, "run_times": {"this_property": ["r²SCAN single point with electric field gradients, 2 runs (22 atoms, spin-polarised): 3.3 min (288 k-points) and 4.4 min (525 k-points) on 16 vCPUs (AMD EPYC).", "r²SCAN single point (22 atoms, 288 k-points, spin-polarised): 2.9 min on 16 vCPUs (AMD EPYC).", "Together these used 2.8 vCPU-hours."]}}